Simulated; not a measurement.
{"formula": "TiNi5Si", "space_group": "P4/mmm", "property": "optical response and colour of a metal", "method": {"name": "r²SCAN", "program": "dft", "known_error": "In our tests on 21 metals, its reflectance near 633 nm missed the measured one by 4 percentage points in the median, but by 19 to 28 in copper, TiN and AuAl₂, and in an earlier test by 38 in VN."}, "notes": ["The spectrum is that of independent particles, without local fields or spin–orbit coupling. The free electrons' damping isn't calculated, but taken as 0.1 eV. The transitions between bands are smeared by 0.1 eV, and their lifetimes, which would smooth peaks and dips, are left out.", "A reflectance is a flat surface's at normal incidence, and the colour is that of its mirror reflection in daylight. They and ε are means over polarisations. The film is free-standing and has that mean ε, and the sunlight is AM1.5G. The sphere is far smaller than the wavelength, and a value for a range is a mean over photon energy.", "The lowest plasmon is taken as the first energy at which ε₁ rises through zero with an ε₂ under 2, or under 5 if that zero is sharp. The strongest peak of energy loss can lie far higher. Over 8 eV ε₁ often grazes zero, so the plasmon can be many eV wide, and another zero could have counted. Its energy hasn't been tested against measurement."], "structure": {"cell": {"a": 3.625, "c": 6.237}, "sites": [["Ti", "1a", 0, 0, 0], ["Ni", "1c", 0.5, 0.5, 0], ["Ni", "4i", 0, 0.5, 0.2818], ["Si", "1d", 0.5, 0.5, 0.5]], "relaxed_in": "r²SCAN", "starting_structure": "a calculated one from the Alexandria database"}, "values": {"unscreened_plasma_energy_of_free_electrons_eV": 2.72, "least_unscreened_plasma_energy_over_polarisations_eV": 2.62, "polarisation_of_plasmon_and_onset": "none, as they are those of the mean ε", "lowest_plasmon_eV": 12.95, "interband_onset_eV": null, "reflectance_percent": {"450 nm": 64, "550 nm": 66, "633 nm": 65, "650 nm": 66}, "permittivity_at_633_nm": {"ε1": 0.18, "ε2": 42}, "interband_ε2": {"0.5 eV": 15, "0.75 eV": 20, "1 eV": 30, "1.25 eV": 47, "1.5 eV": 47, "2 eV": 41, "3 eV": 15, "5 eV": 8.8}, "colour_CIELAB": {"L*": 85, "a*": -2, "b*": 2, "C*": 3}, "sunlight_absorbed_by_an_opaque_piece_percent": 38, "daylight_through_a_10_nm_film_percent": 11, "width_of_hyperbolic_range_eV": 0.0, "absorption_of_a_small_sphere_in_water_um2_per_um3": {"400 to 700 nm": 11, "700 to 1350 nm": 2.2}, "mean_interband_ε2_from_800_to_2500_nm": 33}, "ground_state": {"method": "r²SCAN", "program": "dft", "energy_above_hull_meV_per_atom": 69, "magnetic_order": "none"}, "notes_on_the_results": {"notes": ["The free electrons' plasma energy is 2.72 eV (2.8 across c and 2.6 along c). The mean ε₁ first rises through zero at 0.37 eV, but with an ε₂ of 24 that is too damped to count as a plasmon. The lowest zero that is sharp, or has little loss, is the plasmon at 12.95 eV.", "Up to 8 eV, the mean ε₂ of the transitions between bands has a local peak of 51 at 1.4 eV. It is already over 1 at 0.3 eV, the lowest energy that is looked at, so no onset is given. A clear window, in which it stays under 1 just above the plasmon, is looked for only where the plasmon lies under 5 eV.", "At 633 nm, by axis, ε is −5.8 + 40i across c and 12 + 45i along c. Depending on the polarisation, it reflects 67% across c and 63% along c, a contrast of 4 points.", "The absorption of a small sphere of it in water has no strong, clear peak between 0.5 and 5 eV, but rises to 61 μm² per μm³ by 5 eV. The sphere's plasmon needs ε₁ near −3.5 and a small ε₂.", "From 1.87 eV to 2.08 eV, ε₁ is negative for one polarisation and positive for another. But to count as hyperbolic it has to be larger in size than ε₂ in both, and no such range is 0.05 eV wide. Within that stretch it comes nearest at 2.00 eV, where ε is −5.6 + 37i across c and 11 + 49i along c."]}, "run_times": {"this_property": ["r²SCAN single point with independent-particle optics (7 atoms, 720 k-points, 180-point k-mesh for the optics, 112 bands, k·p interpolation between the k-points): 80 s on 4 vCPUs (AMD EPYC)."]}}